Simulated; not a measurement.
{"property": "core-level binding energies and their shifts (XPS)", "surface": "α-cristobalite SiO₂(101) with 2.4 OSiMe₃ and 2.4 OH per nm²", "species": "N2O (nitrous oxide), after a reaction on the surface. It has become CH3N2O (with CH3 from the slab, bonded to the surface's Si). Within the slab 1 Si–C bond opened.", "structure_from": "r²SCAN+rVV10 in our DFT code relaxed it, after a search with a learned potential. That search was for the whole adsorbate and met this product on the way, so other products may lie lower, and the barrier to it wasn't calculated. In that functional it lies at -0.63 eV from the clean slab and the free adsorbate.", "series": ["Core levels of the products of the adsorption of oxidants on α-cristobalite SiO₂(101) with 2.4 OSiMe₃ and 2.4 OH per nm², changing the oxidant", "Core levels of the products of the adsorption of N2O on the metals, nitrides and oxides that meet in selective deposition, changing the surface", "Core levels of the products of the adsorption of N2O on α-cristobalite SiO₂(101), changing how the surface is ended"], "slab": "The slab was cut from the bulk crystal, with two sheets of tetrahedra. Its lowest layers are held at the bulk's places, and their cut bonds are capped with H. Its top was annealed with the learned potential PET-MAD-S 1.6, and r²SCAN+rVV10 then chose among several forms. SiMe₃ took the place of H in half of the silanols. Here its cell has 65 O, 36 Si, 48 H, 12 C and 2 N in all, on 1.63 nm², which makes 0.61 of the added species per nm². The groups are crowded, and this is one of several ways to place them.", "definition": "A binding energy is the energy that takes one electron out of that atom's core shell, with the other electrons relaxed and the nuclei held, as in the main line of an X-ray photoelectron spectrum (XPS). It counts from the clean face's vacuum level, with the substrate's own lines held where they are on the clean face, as spectra are aligned in practice. A measured spectrum counts from the sample's Fermi level, and so lies several eV lower, so it's the distances between the lines here, the substrate's included, that compare with one. A shift is this line less the other, so that a positive one is a higher binding energy. Its initial-state part is the change in the depth of the shell's Kohn–Sham level without a hole, and its final-state part is the rest, which is negative where the hole is better screened. Satellites, multiplets and vibrations are left out.", "method": "Plane-wave PAW DFT in VASP 6.6.1, in r²SCAN, HSE06 and PBEsol, all on that one structure, with a cutoff of 450 eV, real-space projectors, Gaussian smearing of 0.05 eV, the Γ point, and the Coulomb kernel cut off across the vacuum. The PAW files are O, Si_GW, H, C and N_GW. Each energy is the difference of two self-consistent total energies, with and without the hole (ΔSCF). The hole is spherical and has no spin, and the rest of the core is frozen. The runs have no spin. The electron leaves the slab. Our own classical correction turns the thin slab, with a hole in every cell, into a thick solid with one hole. It treats the hole as a charge in a layered dielectric (after Komsa and Pasquarello, Phys. Rev. Lett. 110, 095505, 2013), whose permittivity is the slab's own answer to a field in r²SCAN. With a hole the bands' fillings are held, with few or no empty bands, so VASP's warnings of too few bands and of their order are expected. The energy is minimised until a step gains under 3 meV, or for at most 16 steps (twice, if those still gain over 30), in PBEsol from the ground state's orbitals, and then in each other functional from the last one's. That aims at the state which grows out of the ground state, though where the hole pulls an empty level down, electrons can drift into it. Charges are Bader's, from critic2, and count the hole's own. They're only a rough guide to a shift, since a hole makes its atom's basin swell, and the border between two atoms of one element moves easily. So a species' gain of Bader electrons overstates what the hole draws from the slab, most of all where its atom is bonded to the surface. A bond here is a distance within about 0.4 Å of the sum of two covalent radii.", "scale": "The calculation gives only differences, so each functional is made to match one measured line of each element, which no shift depends on: O 1s at 539.9 eV in H2O gas (as given by Ozaki et al., 2016); N 1s at 405.52 eV in NH3 gas (as given by Jana and Herbert, 2023); Si 2p3/2 at 107.1 eV in SiH4 gas (our estimate from the 107.3 eV that Ozaki et al., 2016 give for Si 2p, which we take for the doublet's centre); C 1s at 290.84 eV in CH4 gas (as given by Wang and Chong, 2025).", "known_errors": "Our lab check was on OH, water and small molecules on oxides, half of them on TiO₂. r²SCAN missed 14 measured shifts between two lines of one element in one sample by 0.30 eV on average, or 11% of their mean size (HSE06 by 0.31 eV and PBEsol by 0.29 eV), and by 1.1 at most, and had the right sign in 14 of the 14 of 0.2 eV or more. It missed 4 distances between lines of unlike elements by 0.34 eV on average, or 0.16% (HSE06 by 0.26 eV and PBEsol by 0.53 eV), and by 0.5 at most. That met our own marks. It had no case like this one, with such a species on this sort of substrate, so these values' errors may be larger. On the molecules by which we chose the PAW files, r²SCAN's shifts differed on average from those of all-electron PySCF, whose whole core relaxes, by 0.03 eV for O (2%; 8 molecules; 0.05 eV in the final-state part alone), 0.04 eV for N (1%; 8 molecules; 0.02 eV in the final-state part alone), 0.18 eV for Si (7%; 6 molecules; 0.11 eV in the final-state part alone) and 0.05 eV for C (1%; 10 molecules; 0.03 eV in the final-state part alone). In tests on a few insulators and semiconductors, a line moved by 0.03 eV on average and 0.16 at most with the holes twice as far apart, at the same coverage (21 holes, in PBEsol); by 0.03 eV on average and 0.10 at most with a thicker slab (9 holes, in PBEsol); by 0.01 eV on average and 0.08 at most with a finer k-mesh (15 holes, in PBEsol); by 0.03 eV on average and 0.13 at most with a cutoff of 600 eV and exact projectors (9 holes, in r²SCAN). Between our thin slabs of one compound, the distance of the substrate's own lines from each other varies by up to about 0.4 eV (0.7 in SrTiO₃). No shift of a surface species from a free molecule was checked against measurements, and such a one also has the error of the face's vacuum level. The lines are for this coverage, and include the field of the species in the other cells. In three PBEsol tests outside metals, a quarter of the coverage moved a line by 0.14 to 0.37 eV, or 14 to 27% of the species' change to the vacuum level. A line also depends on its structure: bonds 0.02 Å shorter moved one molecule's Hf 4f by 0.22 eV.", "substrate": {"about": "Its own lines are of a hole on one atom near the clean slab's middle, which is only 7 Å under its outermost atoms, moved by their initial-state shifts to the mean of that element's atoms there.", "binding_energy_eV": {"Si 2p3/2": {"r²SCAN": 107.84, "HSE06": 107.87, "PBEsol": 107.58}, "O 1s": {"r²SCAN": 537.27, "HSE06": 537.23, "PBEsol": 537.22}}, "electronic_permittivity_in_the_slab's_middle_in_r²SCAN": 2.2, "change_of_the_vacuum_level_from_the_clean_face's_in_r²SCAN_eV": 0.16}, "lines": [{"line": "O 1s", "atom": "O1", "which_is": "O in N2O, bonded to N, and to Si of the surface", "atoms_like_it_with_itself": 1, "bond_lengths_ang": {"N": [1.39], "surface Si": [1.69]}, "height_over_the_clean_face's_outermost_heavy_atom_ang": -0.2, "binding_energy_eV": {"r²SCAN": 537.43, "HSE06": 537.43, "PBEsol": 537.5}, "shifts": [{"from": "the substrate's own line", "eV": {"r²SCAN": 0.16, "HSE06": 0.2, "PBEsol": 0.28}, "initial-state_part_in_r²SCAN_eV": 0.61, "final-state_part_in_r²SCAN_eV": -0.45}, {"from": "free N2O's O bonded to N", "eV": {"r²SCAN": -4.37, "HSE06": -4.26, "PBEsol": -4.32}, "initial-state_part_in_r²SCAN_eV": -2.19, "final-state_part_in_r²SCAN_eV": -2.18}], "in_r²SCAN": {"bader_charge_without_and_with_the_hole_e": [-0.99, -0.57], "species'_gain_of_bader_electrons_with_the_hole": 0.35, "correction_for_the_hole's_images_already_included_eV": 2.24}}, {"line": "N 1s", "atom": "N2", "which_is": "N in N2O, bonded to N, and to C of the surface", "atoms_like_it_with_itself": 1, "bond_lengths_ang": {"N": [1.23], "surface C": [1.46]}, "hydrogen_bonds": ["accepted from O, 2.38 Å from the H"], "height_over_the_clean_face's_outermost_heavy_atom_ang": -0.8, "doubt": "Its energy was slow to settle, probably as electrons drifted into a level that the hole pulls down. So every functional's value may include some or all of that transfer, and a measured line may be split, or lie higher. ", "binding_energy_eV": {"r²SCAN": 405.15, "HSE06": 405.3, "PBEsol": 405.15}, "shifts": [{"from": "free N2O's N bonded to N", "eV": {"r²SCAN": -3.37, "HSE06": -3.42, "PBEsol": -3.31}, "initial-state_part_in_r²SCAN_eV": -1.19, "final-state_part_in_r²SCAN_eV": -2.18}], "in_r²SCAN": {"bader_charge_without_and_with_the_hole_e": [-0.46, -0.69], "species'_gain_of_bader_electrons_with_the_hole": 0.45, "correction_for_the_hole's_images_already_included_eV": 2.24}}, {"line": "N 1s", "atom": "N3", "which_is": "N in N2O, bonded to N and O", "atoms_like_it_with_itself": 1, "bond_lengths_ang": {"N": [1.23], "O": [1.39]}, "height_over_the_clean_face's_outermost_heavy_atom_ang": 0.2, "binding_energy_eV": {"r²SCAN": 406.82, "HSE06": 407.02, "PBEsol": 406.75}, "shifts": [{"from": "free N2O's N bonded to N and O", "eV": {"r²SCAN": -5.77, "HSE06": -5.84, "PBEsol": -5.64}, "initial-state_part_in_r²SCAN_eV": -3.34, "final-state_part_in_r²SCAN_eV": -2.43}], "in_r²SCAN": {"bader_charge_without_and_with_the_hole_e": [0.14, -0.21], "species'_gain_of_bader_electrons_with_the_hole": 0.42, "correction_for_the_hole's_images_already_included_eV": 2.24}}, {"line": "Si 2p3/2", "atom": "Si4", "which_is": "surface Si bonded to O and 2 C, and to O of the species", "atoms_like_it_with_itself": 1, "bond_lengths_ang": {"O": [1.64], "C": [1.85, 1.85], "species O": [1.69]}, "height_over_the_clean_face's_outermost_heavy_atom_ang": -1.3, "binding_energy_eV": {"r²SCAN": 106.46, "HSE06": 106.49, "PBEsol": 106.35}, "shifts": [{"from": "the substrate's own line", "eV": {"r²SCAN": -1.39, "HSE06": -1.37, "PBEsol": -1.23}, "initial-state_part_in_r²SCAN_eV": -1.13, "final-state_part_in_r²SCAN_eV": -0.26}], "in_r²SCAN": {"bader_charge_without_and_with_the_hole_e": [2.99, 2.53], "correction_for_the_hole's_images_already_included_eV": 2.19}}, {"line": "C 1s", "atom": "C5", "which_is": "surface C bonded to 3 H, and to N of the species", "atoms_like_it_with_itself": 1, "bond_lengths_ang": {"H": [1.09, 1.09, 1.09], "species N": [1.46]}, "height_over_the_clean_face's_outermost_heavy_atom_ang": -0.4, "binding_energy_eV": {"r²SCAN": 290.74, "HSE06": 290.77, "PBEsol": 290.69}, "in_r²SCAN": {"bader_charge_without_and_with_the_hole_e": [0.28, -0.78], "correction_for_the_hole's_images_already_included_eV": 2.25}}], "agreement_of_the_functionals": {"shifts_whose_sign_they_agree_on": 5, "shifts_whose_sign_they_disagree_on": 0, "their_mean_span": "0.14 eV, or 5% of the shifts' mean size"}, "clean_face's_top_atoms'_binding_energies_in_r²SCAN_eV": ["C bonded to 3 H and Si, 0.0 Å deep: 289.00", "Si bonded to O and 3 C, 1.4 Å deep: 105.70", "O bonded to H and Si, 3.3 Å deep: 537.76", "Si bonded to 4 O, 4.9 Å deep: 107.86", "O bonded to 2 Si, 2.7 Å deep: 536.72", "C bonded to 3 H and Si, 0.8 Å deep: 288.84", "C bonded to 3 H and Si, 1.9 Å deep: 288.60", "Si bonded to 4 O, 4.3 Å deep: 107.73"], "structure": {"about": "In Å, with z along the outward normal. The atoms with lines are numbered, and the rest of the species and the slab's nearest atoms follow.", "cell_ang": [[12.857, 0.0, 0.0], [-2.052, 12.692, 0.0], [0.0, 0.0, 23.0]], "atoms": ["O1 0.00 0.00 0.00", "N2 -1.22 -1.70 -0.62", "N3 -0.61 -1.21 0.33", "Si4 -0.69 1.06 -1.11", "C5 -1.85 -2.96 -0.27", "H -1.39 -3.73 -0.89", "H -1.74 -3.20 0.79", "H -2.90 -2.90 -0.55", "O -0.47 0.52 -2.65", "C 0.30 2.61 -0.89", "C -2.49 1.23 -0.75", "H -0.68 -2.33 -2.85", "H -2.93 1.98 -1.41", "H 1.36 2.41 -1.10", "H -2.65 1.54 0.29", "H -0.02 3.38 -1.59", "H -3.02 0.29 -0.91", "H 0.22 3.00 0.12", "H 1.61 -2.49 -0.21", "H -2.64 -5.63 -0.75", "H 2.03 0.23 -2.00", "O -0.34 -3.19 -3.10", "Si -0.23 1.08 -4.14", "H 2.48 -1.55 0.98", "H 3.06 0.83 -0.70", "H -2.06 3.89 -0.09", "C 2.60 -2.25 0.16", "C 3.05 0.22 -1.60", "H -1.90 -5.81 -2.33"]}, "run_times": ["the ground state of a slab in VASP, in PBEsol and then r²SCAN and then HSE06, with its answer to a field (163 atoms): 1,488 s on 16 vCPUs (Intel Xeon).", "a core hole of a slab in VASP, in PBEsol and then r²SCAN and then HSE06, 5 runs (163 atoms): 728 to 1,491 s each on 16 vCPUs (AMD EPYC, Intel Xeon)."]}